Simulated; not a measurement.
{"formula": "La2Ni3OsSi4", "space_group": "P-4m2", "property": "electric field gradients and quadrupole couplings", "method": {"name": "r²SCAN", "program": "our DFT code", "known_error": "In our tests on 74 crystals, 83 quadrupole couplings of various elements lay typically 10% from the measured ones, and within 25% four times in five, though small ones can be far off."}, "notes": ["The gradients are for atoms at rest. Vzz is the tensor's principal value of largest size. A coupling is the size of eQVzz/h, for the isotope's tabulated quadrupole moment Q (Stone, IAEA, INDC(NDS)-0833, 2021). A site's number counts its element's sites in the structure's order. The gradients are calculated with harder PAW data than usual, which can change the gradients at elements other than Os by about a tenth.", "Spin–orbit coupling is left out, which can move the gradients at and beside Os. In our tests it moved some heavy elements' by next to nothing, and Bi's in Bi₂Se₃ by over half."], "caution": "Some of these results are doubtful; see the notes after them.", "structure": {"cell": {"a": 4.066, "c": 9.924}, "sites": [["La", "2g", 0, 0.5, 0.2606], ["Ni", "1a", 0, 0, 0], ["Ni", "2g", 0, 0.5, 0.6198], ["Os", "1b", 0.5, 0.5, 0], ["Si", "1c", 0.5, 0.5, 0.5], ["Si", "1d", 0, 0, 0.5], ["Si", "2g", 0, 0.5, 0.8725]], "relaxed_in": "r²SCAN", "starting_structure": "a calculated one from the Alexandria database"}, "values": {"sites": {"La": {"Vzz_1e21_V_per_m2": -2.49, "asymmetry": 0.48, "isotope": "139La", "quadrupole_coupling_size_MHz": 12.4, "highest_NQR_line_MHz": 2.6}, "Ni1": {"Vzz_1e21_V_per_m2": -2.52, "asymmetry": 0.0, "isotope": "61Ni", "quadrupole_coupling_size_MHz": 9.88, "highest_NQR_line_MHz": 4.94}, "Ni2": {"Vzz_1e21_V_per_m2": -0.85, "asymmetry": 0.62, "isotope": "61Ni", "quadrupole_coupling_size_MHz": 3.31, "highest_NQR_line_MHz": 1.76}, "Si1": {"Vzz_1e21_V_per_m2": -3.92, "asymmetry": 0.0}, "Si2": {"Vzz_1e21_V_per_m2": -4.04, "asymmetry": 0.0}, "Si3": {"Vzz_1e21_V_per_m2": 1.69, "asymmetry": 0.91}}}, "ground_state": {"method": "r²SCAN", "program": "our DFT code", "energy_above_hull_meV_per_atom": 0, "magnetic_order": "none"}, "notes_on_the_results": {"notes": ["By Löwdin's projections, Os's d orbitals hold 7.21 electrons, and dxy + dx²−y² − (dxz + dyz)/2 − dz² is −0.13, with z along the axis of Vzz. These counts move charge from anions to cations, so they compare only between sites with like neighbours, and to about 0.03 electron. A positive imbalance makes Vzz more positive, but uneven p orbitals, which aren't counted, often outweigh it.", "The gradient at Ni1 and Ni2 is less sure than the known error says. In our repeats of gradients over 0.3 × 10²¹ V/m² that passed our other checks, our DFT code's and VASP's sizes differed by over a quarter at 17 of 48 sites of Ni and 12 of 44 of Ir, against 4% of all others.", "At La, Ni1, Ni2, Si1, Si2 and Si3, a coarser mesh of k-points may change the gradient by up to a quarter, or by 0.04 × 10²¹ V/m² where it is small.", "Where the asymmetry is near 1, Vzz's sign and axis say little."]}, "run_times": {"this_property": ["Our DFT code, r²SCAN single point with electric field gradients (10 atoms, 2,352 k-points, 800 eV cutoff): 1.7 min on 16 vCPUs (Intel Xeon).", "Our DFT code, r²SCAN single point with electric field gradients (10 atoms, 1,152 k-points, 800 eV cutoff): 4.3 min on 4 vCPUs (Intel Xeon).", "Our DFT code, r²SCAN single point (10 atoms, 576 k-points): 65 s on 4 vCPUs (Intel Xeon).", "Together these used 49 vCPU-minutes."]}}